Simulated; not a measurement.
{"formula": "Ni2IrZn6", "space_group": "P-3m1", "property": "Bader charges", "method": {"name": "r²SCAN, with Bader's analysis of the density", "program": "our DFT code", "known_error": "In our tests on over 100 crystals, our DFT code's and VASP's mean charges of an element differed by 0.01 e in the median, and by about 0.3 e at most, in perchlorates, where our DFT code's match a calculation with all the electrons."}, "notes": ["Sites are numbered by element in the order of the structure's list, and are given only where an element's atoms differ by 0.05 e or more.", "A Bader charge is not an oxidation state: in a salt it's usually smaller, and in an alloy it also counts how the atoms share the space.", "Our own script averages the atoms' charges, and gives any maximum of the density on a bond between two like atoms of a non-metal or metalloid to those atoms.", "Electrons between the atoms, as in an electride, count as an atom's unless the density has a maximum there.", "The values leave out spin–orbit coupling."], "structure": {"cell": {"a": 4.151, "c": 7.739}, "sites": [["Ni", "2d", "1/3", "2/3", 0.2258], ["Ir", "1a", 0, 0, 0], ["Zn", "2c", 0, 0, 0.3241], ["Zn", "2d", "1/3", "2/3", 0.5549], ["Zn", "2d", "1/3", "2/3", 0.8899]], "relaxed_in": "r²SCAN", "starting_structure": "a calculated one from the Alexandria database"}, "values": {"mean_charges_e": {"Ni": -0.17, "Ir": -0.99, "Zn": 0.22}, "charges_of_unlike_sites_e": {"Zn1": 0.19, "Zn2": 0.08, "Zn3": 0.4}, "mean_basin_volumes_Å3": {"Ni": 12.5, "Ir": 18.7, "Zn": 12.0}}, "ground_state": {"method": "r²SCAN", "program": "our DFT code", "energy_above_hull_meV_per_atom": 93, "magnetic_order": "none"}, "run_times": {"this_property": ["Our DFT code, r²SCAN single point with Bader charges (9 atoms, 972 k-points): 60 s on 4 vCPUs (Intel Xeon)."]}}